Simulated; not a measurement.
{"formula": "GeS", "space_group": "P2_1/m", "property": "effective masses", "method": {"name": "r²SCAN+rVV10 without spin–orbit coupling or phonons, as the bare bands' conductivity masses, averaged over each edge's carriers at 300 K", "program": "The DFT code and BoltzTraP2 26.3.1"}, "notes": ["A carrier's mass is the harmonic mean over directions.", "The distance to the next band is the least at one k-point, among the states within 0.1 eV of the edge.", "Coordinates of k are in the reciprocal axes of the conventional cell."], "caution": "Some of these results are doubtful; see the notes after them.", "structure": {"cell": {"a": 4.495, "b": 3.636, "c": 5.639, "beta": 110.66}, "sites": [["Ge", "2e", 0.2421, 0.25, 0.389], ["S", "2e", 0.1326, 0.25, 0.7771]], "relaxed_in": "r²SCAN+rVV10", "starting_structure": "a calculated one from the Alexandria database"}, "values": {"electron_mass_mₑ": 0.21, "electron_masses_by_direction_mₑ": {"normal to the bc plane": 0.15, "along b": 0.15, "along c": 1.1}, "electron_density_of_states_mass_mₑ": 0.28, "effective_density_of_conduction_states_at_300_K_per_cm3": 3.7e+18, "conduction_bottom_at": "zone-boundary point k = (0.5, 0, 0)", "distance_to_the_next_conduction_band_eV": 1.19, "hole_mass_mₑ": 0.22, "hole_masses_by_direction_mₑ": {"along a": 0.16, "along b": 0.17, "normal to the ab plane": 0.59}, "hole_density_of_states_mass_mₑ": 0.38, "effective_density_of_valence_states_at_300_K_per_cm3": 5.8e+18, "valence_top_at": "near k = (0.4, 0, −0.67)", "distance_to_the_next_valence_band_eV": 1.59}, "measured": ["Measured on GeS (orthorhombic layered, Pnma): hole mass 2.44 m_e (along c, 77 K, ARPES).", "Measured on GeS (orthorhombic layered, Pnma): hole mass 1.59 m_e (along b, 77 K, ARPES)."], "ground_state": {"method": "r²SCAN+rVV10", "program": "dft", "energy_above_hull_meV_per_atom": 50, "magnetic_order": "none"}, "notes_on_the_results": {"notes": ["The gap of these bands, 0.21 eV, is well under HSE06's with spin–orbit coupling, 0.46, so a light band's mass is probably too light.", "The remaining notes are on the crystal's structure and ground state.", "Another structure of this formula, a measured one (COD 2107064) in space group Pnma, whose strongest bonds, judged by their lengths, form layers, lies 30 meV per atom below the crystal.", "In r²SCAN+rVV10, a gap as narrow as this crystal's is often half the real one, or less."], "on_the_method": {"known_error": "These bands' gap is far from HSE06's, which our tests don't cover, and a light band's mass can then be off by a factor of two or more."}}, "run_times": {"this_property": ["r²SCAN+rVV10 single point with band energies, 6 runs (4 atoms, 270 k-points): from 5 s (bands at 1 k-point) to 12 s (bands at 276 k-points) on 4 vCPUs (AMD EPYC), summing to 50 s.", "BoltzTraP2, band interpolation and Boltzmann transport (4 atoms, 2 bands, 660 irreducible k-points): 7 s on 4 vCPUs (Intel Xeon).", "Together these used 3.8 vCPU-minutes."]}}